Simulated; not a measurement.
{"formula": "Fe2ScSnO6", "space_group": "P1", "property": "Mössbauer parameters", "of": {"nucleus": "119Sn"}, "method": {"name": "r²SCAN", "program": "dft", "known_error": "In our tests its isomer shifts missed 27 measured ones by 0.12 mm/s on average, and its splittings were typically a quarter off, and too large for tin(II)."}, "notes": ["The parameters are for atoms at rest. Velocities are for the γ ray of 23.87 keV. They are calculated without the U, on the structure and in the magnetic order that r²SCAN+U gave. The splitting has the sign of eQVzz, for the excited level's tabulated quadrupole moment Q of −132 mb (Stone, IAEA, INDC(NDS)-0833, 2021).", "The hyperfine field rests on the calculated magnetic order, leaves out its orbital and dipolar parts, and isn't given as a value. At Sb in Pd₂MnSb it was 15% too large (Phys. Rev. C 13, OSTI 7362589).", "The isomer shift is against CaSnO₃ or SnO₂, from the density at the nucleus by a straight line that is fitted to the measured shifts of 27 sites. How well it ranks similar crystals hasn't been tested.", "Spin–orbit coupling is left out, which can move the gradients at and beside Sn. In our tests it moved some heavy elements' by next to nothing, and Bi's in Bi₂Se₃ by over half.", "The gradients are those of the magnetic state, whose order, uneven filling of the orbitals or slight distortion can give a site a gradient or an asymmetry that the structure's symmetry forbids.", "The remaining notes are on the crystal's structure and ground state.", "In our tests on oxides, the gap in r²SCAN with a U missed measured ones by 0.5 eV on average, and was about as often too wide as too narrow.", "r²SCAN+U can choose the wrong magnetic order, or give one to a crystal that really has none."], "caution": "Some of these results are doubtful; see the notes after them.", "structure": {"cell": {"a": 5.236, "b": 5.253, "c": 5.597, "alpha": 117.18, "beta": 90.78, "gamma": 119.86}, "sites": [["Fe", "1a", 0, 0, 0], ["Fe", "1a", 0.4889, 0.9829, 0.4843], ["Sc", "1a", 0.2787, 0.5619, 0.8598], ["Sn", "1a", 0.7847, 0.5761, 0.3728], ["O", "1a", 0.0842, 0.4936, 0.1807], ["O", "1a", 0.1957, 0.0732, 0.6611], ["O", "1a", 0.3928, 0.0835, 0.1739], ["O", "1a", 0.5892, 0.7855, 0.6717], ["O", "1a", 0.675, 0.7722, 0.1816], ["O", "1a", 0.8696, 0.4536, 0.6613]], "relaxed_in": "r²SCAN+U (U = 2.5 eV on Fe)", "starting_structure": "a calculated one from the Alexandria database"}, "values": {"sites": {"Sn": {"isomer_shift_mm_per_s": 0.21, "quadrupole_splitting_mm_per_s": -0.3, "Vzz_1e21_V_per_m2": 3.56, "asymmetry": 0.35, "Vzz_axis": "at 66° to its shortest bond (to O)", "contact_hyperfine_field_T": null}}}, "ground_state": {"method": "r²SCAN+U", "program": "dft", "energy_above_hull_meV_per_atom": 30, "magnetic_order": "ferrimagnetic"}, "notes_on_the_results": {"notes": ["At Sn the calculation gives a contact hyperfine field of −5.6 T, counted as positive along the crystal's net spin moment.", "By Löwdin's projections, Sn's valence shell holds 0.85 s and 1.53 p electrons, of which the p orbital along the axis of Vzz holds 0.50 electrons, and the two across it 0.51 each on average. These counts move charge from anions to cations, so they compare only between sites with like neighbours, and to about 0.03 electron. In our tests an imbalance of under 0.2 electron followed the gradient poorly. In a few test crystals an s electron was worth about +3.6 mm/s of shift, and a p electron −0.4.", "By the DFT code in r²SCAN the crystal is a metal, with moments of up to 3.77 μB, so these values are of another state than the DFT code's in r²SCAN+U.", "The remaining notes are on the crystal's structure and ground state.", "The lowest calculated mixture of competing phases rests on the fitted energy of Fe, with which that metal's compounds are usually off by 0.1 eV for each of its atoms, and seldom by over 0.3. Alloys and other metal-rich compounds of Fe are left out in r²SCAN+U, and one of them might lower the mixture.", "The electrons with a U may settle in several states, and this is the lowest that a search found in this cell."]}, "run_times": {"this_property": ["r²SCAN single point (10 atoms, 100 k-points, spin-polarised): 78 s on 4 vCPUs (AMD EPYC).", "r²SCAN single point, 2 runs (10 atoms, 900 k-points, spin-polarised): 2.2 to 2.5 min each on 16 vCPUs (AMD EPYC).", "r²SCAN single point with electric field gradients, 2 runs (10 atoms, spin-polarised): 2.9 min (1,584 k-points) and 7.7 min (3,840 k-points) on 16 vCPUs (AMD EPYC).", "Together these used 4.1 vCPU-hours."]}}